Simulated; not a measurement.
{"formula": "C12H16N4NiO4S", "space_group": "C2/c", "property": "band gap", "method": {"name": "HSE06, without phonons or spin–orbit coupling", "program": "dft", "known_error": "In our tests on 44 magnetic insulators of 3d metals, HSE06 missed the measured gap, mostly an edge of absorption, by 0.7 eV on average, and was usually too wide."}, "notes": ["The least direct gap is taken within one spin.", "Excitations within a partly filled d shell can absorb light far below this gap.", "The remaining notes are on the crystal's structure and ground state.", "r²SCAN+rVV10 can choose the wrong magnetic order, or give one to a crystal that really has none."], "caution": "The crystal's structure or ground state is in some doubt; see the notes after the results.", "values": {"band_gap_eV": 4.71, "gap_type": "between opposite spins", "valence_top_at": "Γ", "conduction_bottom_at": "Γ", "least_direct_gap_eV": 4.84, "least_direct_gap_at": "Γ"}, "structure": {"cell": {"a": 24.624, "b": 6.065, "c": 10.43, "beta": 114.48}, "sites": [["N", "8f", 0.0642, 0.2459, 0.0106], ["N", "8f", 0.0745, 0.0987, 0.6772], ["H", "8f", 0.0584, 0.3401, 0.925], ["H", "8f", 0.0613, 0.347, 0.0866], ["H", "8f", 0.0719, 0.2596, 0.7026], ["H", "8f", 0.0752, 0.0047, 0.7592], ["H", "8f", 0.1587, 0.3144, 0.9464], ["H", "8f", 0.1752, 0.3441, 0.7412], ["H", "8f", 0.2449, 0.0591, 0.0066], ["H", "8f", 0.2537, 0.2685, 0.6572], ["Ni", "4a", 0, 0, 0], ["C", "8f", 0.1193, 0.1279, 0.0592], ["C", "8f", 0.1244, 0.056, 0.6444], ["C", "8f", 0.1634, 0.1711, 0.0125], ["C", "8f", 0.1725, 0.1978, 0.6791], ["C", "8f", 0.2115, 0.0277, 0.0467], ["C", "8f", 0.2163, 0.1565, 0.63], ["O", "8f", 0.0309, 0.1867, 0.3762], ["O", "8f", 0.0457, 0.4661, 0.2317], ["S", "4e", 0, 0.3275, 0.25]], "relaxed_in": "r²SCAN+rVV10", "starting_structure": "a measured one from the Crystallography Open Database"}, "ground_state": {"method": "r²SCAN+rVV10", "program": "dft", "energy_above_hull_meV_per_atom": 155, "band_gap_eV": 2.91, "magnetic_order": "ferromagnetic", "kind_of_order_is_decided_in_this_method": false}, "notes_on_the_results": {"notes": ["The valence top is in the majority spin, and the conduction bottom in the other.", "The remaining notes are on the crystal's structure and ground state.", "The magnetic order is undecided, since the lowest states are too close to rank with confidence.", "The gap depends on the order: in r²SCAN+rVV10 and on the same k-points, another state, with opposed spins and no net moment, has a gap that is 0.12 eV wider."]}, "run_times": {"this_property": ["HSE06 single point with band energies (76 atoms, 15 k-points, bands at 5 k-points, spin-polarised): 79 s on 32 vCPUs (AMD EPYC)."]}}